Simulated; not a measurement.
{"formula": "CsPdH3", "space_group": "P6_3/mmc", "property": "band gap", "method": {"name": "HSE06, without phonons or spin–orbit coupling", "program": "dft", "known_error": "In our tests HSE06 closed several narrow gaps, of up to 0.3 eV, and an optical one of 0.75 eV. A zero can also be false where the real crystal has a lower symmetry."}, "caution": "The crystal's structure or ground state is in some doubt; see the notes after the results.", "values": {"band_gap_eV": 0.0}, "structure": {"cell": {"a": 6.314, "c": 5.259}, "sites": [["Cs", "2c", "1/3", "2/3", 0.25], ["Pd", "2a", 0, 0, 0], ["H", "6h", 0.8872, 0.7744, 0.25]], "relaxed_in": "r²SCAN", "starting_structure": "a calculated one, made by putting other elements into a structure from the Materials Project or the Crystallography Open Database and relaxing it with the learned potential PET-OMat"}, "ground_state": {"method": "r²SCAN", "program": "dft", "energy_above_hull_meV_per_atom": 34, "band_gap_eV": 0.0, "magnetic_order": "none"}, "notes_on_the_results": {"notes": ["The valence and conduction bands overlap, by at least 0.10 eV.", "The remaining notes are on the crystal's structure and ground state.", "The ground state's bands, in r²SCAN, touch or overlap only slightly, and that functional can close a real gap."]}, "run_times": {"this_property": ["HSE06 single point with band energies (10 atoms, 5×5×5 k-mesh, bands at 5 k-points): 16 s on 16 vCPUs (Intel Xeon).", "HSE06 single point (10 atoms, 5×5×5 k-mesh): 12 s on 16 vCPUs (Intel Xeon).", "Together these used 7.5 vCPU-minutes."]}}